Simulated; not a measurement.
{"formula": "GaSe2", "space_group": "P-1", "property": "orbital make-up of the electronic states", "method": {"name": "r²SCAN+rVV10, with Löwdin's projections of the states", "program": "our DFT code", "known_error": "In our tests on 61 crystals, our DFT code and VASP agreed within 0.05 eV on a centre and 1 point on a share nine times in ten, but another choice of orbitals often changes a share by 10 to 60% of itself, and typically moves a centre by 0.1 eV, or by 0.3 for an early metal's d and 0.7 for a metal's p."}, "notes": ["Our DFT code projects the states on free atoms' orbitals, made orthogonal by Löwdin's method, and our own script averages over energy, so counts and shares are approximate.", "A shell's centre is the mean energy of the middle 80% of its filled states, over all its element's atoms, and its marks are the means around their 10% and 90% points. Its count includes its share of the bonds, so a formally empty shell has one too.", "Energies are from the valence-band top, and states are counted down to −17 eV. A shell may have gaps between its marks, so its centre is a mean and needn't be a level. Weight in a distant band can pull a mark far out, and the centre too.", "The shares of the highest filled and the lowest empty state are means over any states that are degenerate with them. Those within 0.3 eV can differ, since a flatter band nearby can outweigh that state.", "The rest of the states lies in shells that aren't named, such as most elements' outer s, or in no orbital, as between the atoms.", "These states are calculated without spin–orbit coupling, which would split Se 4p."], "caution": "The crystal's structure or ground state is in some doubt; see the notes after the results.", "values": {"filled_shells": {"Ga 4s": {"electrons_per_atom": 1.1, "centre_eV": -7.67, "lower_mark_eV": -14.3, "upper_mark_eV": -4.6}, "Ga 4p": {"electrons_per_atom": 1.7, "centre_eV": null, "lower_mark_eV": null, "upper_mark_eV": -2.4}, "Se 4p": {"electrons_per_atom": 4.3, "centre_eV": -3.26, "lower_mark_eV": -6.4, "upper_mark_eV": -0.9}}, "shares_within_0.3_eV_of_the_valence_band_top_percent": {"Se 4p": 95, "Ga 4p": 3, "the rest": 2}, "shares_within_0.3_eV_of_the_conduction_band_bottom_percent": {"Ga 4s": 41, "Se 4p": 32, "Ga 4p": 16, "the rest": 11}, "shares_of_the_highest_filled_state_percent": {"Se 4p": 97, "Ga 4p": 1, "the rest": 1}, "shares_of_the_lowest_empty_state_percent": {"Ga 4s": 37, "Se 4p": 31, "Ga 4p": 20, "the rest": 12}}, "structure": {"cell": {"a": 3.841, "b": 6.063, "c": 6.974, "alpha": 71.7, "beta": 86.9, "gamma": 84.01}, "sites": [["Ga", "2i", 0.2142, 0.1359, 0.1177], ["Se", "2i", 0.0925, 0.1928, 0.4316], ["Se", "2i", 0.2927, 0.7246, 0.1118]], "relaxed_in": "r²SCAN+rVV10", "starting_structure": "a calculated one from the Alexandria database"}, "ground_state": {"method": "r²SCAN+rVV10", "program": "our DFT code", "energy_above_hull_meV_per_atom": 99, "magnetic_order": "none"}, "notes_on_the_results": {"notes": ["Part of Ga 4p lies far down, among the s bands, which pull its lower mark down to −14.3 eV, and can pull its centre too, which comes out at −6.61 eV, so neither is given as a value.", "The remaining notes are on the crystal's structure and ground state.", "At its size, the gap in r²SCAN+rVV10 is typically 20 to 40% too narrow, by our tests, and can be under half the real one."]}, "run_times": {"this_property": ["Our DFT code, r²SCAN+rVV10 single point with density of states (6 atoms, 200 k-points, 1,350-point k-mesh for the density of states): 31 s on 16 vCPUs (AMD EPYC)."]}}